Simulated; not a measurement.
{"formula": "KHgAsO4", "space_group": "I-4", "property": "relaxed structure and formation energy", "method": {"name": "r²SCAN", "program": "dft", "known_error": "On oxides and halides in our tests, it missed measured formation enthalpies by 0.07 eV per atom and volumes by 1% on average. Its competing phases and elements may have used any of our builds. Put on one zero, their energies agreed within 0.13 meV per atom in nine of ten, but about one magnetic run in fifty ended in another state."}, "notes": ["A learned potential took the relaxation's first steps, and DFT finished it. No distortion of lower symmetry was looked for, except any that an order of spins or orbitals brings, so the crystal may be unstable against one.", "The values with spin–orbit coupling rest on a further run, with no atom moved. All the others leave it out.", "The hull is built from a list of measured and predicted phases of these elements, in the same method. Most of those were relaxed by a learned potential and then loosely by DFT, which in a few left the potential's cell as it was.", "The gap in r²SCAN is typically 20 to 30% too narrow, by our tests."], "structure": {"cell": {"a": 5.939, "c": 7.732}, "sites": [["K", "2a", 0, 0, 0], ["Hg", "2b", 0, 0, 0.5], ["As", "2c", 0, 0.5, 0.25], ["O", "8g", 0.1408, 0.305, 0.3681]], "relaxed_in": "r²SCAN", "before_relaxation": {"source": "a calculated one from the Alexandria database", "space_group": "I-4", "cell": {"a": 5.993, "c": 8.027}, "sites": [["K", "2a", 0, 0, 0], ["Hg", "2b", 0, 0, 0.5], ["As", "2c", 0, 0.5, 0.25], ["O", "8g", 0.1434, 0.3032, 0.3658]]}}, "values": {"formation_energy_eV_per_atom": -1.282, "energy_above_hull_meV_per_atom": 40, "cohesive_energy_eV_per_atom": 3.5, "band_gap_eV": 2.32, "gap_is_direct": false, "least_direct_gap_eV": 2.62, "density_g_per_cm3": 4.61, "volume_Å3_per_atom": 19.48, "magnetic_order": "none", "formation_energy_with_spin_orbit_eV_per_atom": -1.278, "band_gap_with_spin_orbit_eV": 2.26, "least_direct_gap_with_spin_orbit_eV": 2.56, "dimensions_of_bonding": 3, "is_polar": false, "nearest_neighbours_Å": {"As–O": 1.7, "Hg–O": 2.24, "K–O": 2.63}, "neighbours": {"K": "8 O (4 at 2.63 and 4 at 3.48 Å) [4 more O at 4.11 Å]", "Hg": "4 O at 2.24 Å [HgO₄ tetrahedron, angles 102 to 126°]", "As": "4 O at 1.70 Å [AsO₄ tetrahedron, angles 107 to 115°]", "O": "1 As at 1.70 Å, 1 Hg at 2.24 Å (As–O–Hg 128°) and 2 K at 2.63 and 3.48 Å"}, "shortest_distances_of_other_pairs_Å": {"K–As": 3.54, "K–Hg": 3.87}, "lowest_mixture_of_other_formulas": [{"formula": "K5As3O10", "space_group": "P2_12_12_1", "share_of_atoms": 0.514, "formation_energy_eV_per_atom": -1.796, "structure_is_from": "the Materials Project"}, {"formula": "Hg3(AsO4)2", "space_group": "P2_1/c", "share_of_atoms": 0.371, "formation_energy_eV_per_atom": -0.946, "structure_is_from": "the Materials Project"}, {"formula": "HgO", "space_group": "Pnma", "share_of_atoms": 0.114, "formation_energy_eV_per_atom": -0.403, "structure_is_from": "the Materials Project"}], "energy_above_that_mixture_meV_per_atom": 39}, "notes_on_the_results": {"notes": ["Through its 4 O, Hg shares corners with 4 As. Through its 4 O, As shares corners with 4 Hg. That count leaves out K.", "The formation energy is relative to bcc K, solid Hg, black As (not its usual form) and O₂ molecules.", "The crystal lies 40 meV per atom above another structure of this formula, one built by analogy with a form of AgHgAsO₄, in space group Fdd2. That structure has a formation energy of −1.322 eV per atom and 15.3 Å³ per atom, and is listed with 14 atoms in its primitive cell. On its own mesh of k-points, that structure's gap is 1.4 eV in r²SCAN.", "No moments survive from a start with parallel spins.", "The band gap is indirect, from a point near k = (0.21, 0.75, 0.06) to Γ. The least direct gap lies at Γ. Here k is in the reciprocal axes of the conventional cell."]}, "run_times": {"relaxation_and_ground_state": ["The learned potential PET-MAD, first guess at the structure, which DFT may not use (7 atoms): 16 s on 4 vCPUs (AMD EPYC).", "r²SCAN single point, 3 runs (7 atoms): from 8 s (4×4×4 k-mesh, spin-polarised) to 26 s (7×7×7 k-mesh) on 4 vCPUs, summing to 42 s.", "r²SCAN relaxation (7 atoms, 4×4×4 k-mesh, 6 steps): 15 s on 4 vCPUs (Intel Xeon).", "r²SCAN single point with band energies, 2 runs (7 atoms, 4×4×4 k-mesh): 11 s (bands at 74 k-points) and 14 s (bands at 16 k-points) on 4 vCPUs.", "r²SCAN+SOC single point with band energies (7 atoms, 4×4×4 k-mesh, bands at 11 k-points): 23 s on 4 vCPUs (Intel Xeon).", "Together these used 8.1 vCPU-minutes."]}}